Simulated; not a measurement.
{"formula": "ScW5Mo6", "space_group": "Immm", "property": "orbital make-up of the electronic states", "method": {"name": "r²SCAN, with Löwdin's projections of the states", "program": "our DFT code", "known_error": "In our tests on 61 crystals, our DFT code and VASP agreed within 0.05 eV on a centre and 1 point on a share nine times in ten, but another choice of orbitals often changes a share by 10 to 60% of itself, and typically moves a centre by 0.1 eV, or by 0.3 for an early metal's d and 0.7 for a metal's p."}, "notes": ["Our DFT code projects the states on free atoms' orbitals, made orthogonal by Löwdin's method, and our own script averages over energy, so counts and shares are approximate.", "A shell's centre is the mean energy of the middle 80% of its filled states, over all its element's atoms, and its marks are the means around their 10% and 90% points. Its count includes its share of the bonds, so a formally empty shell has one too.", "Energies are from the Fermi level, and states are counted down to −17 eV. A shell may have gaps between its marks, so its centre is a mean and needn't be a level. Weight in a distant band can pull a mark far out, and the centre too.", "Densities of states are of both spins, and are converged to about 5%, except beside narrow peaks and in dips. Those at the Fermi level are averaged over about 0.1 eV, so beside a steep edge they take in its tail.", "The rest of the states lies in shells that aren't named, such as most elements' outer s, or in no orbital, as between the atoms. Most metals' empty p shells aren't projected on, so their neighbours' counts and shares take in part of that weight.", "The d shell of Sc is wide enough to take in part of the neighbours' states, so its weight in the filled states and at the Fermi level can be too high.", "These states are calculated without spin–orbit coupling, which would split W 5d."], "values": {"filled_shells": {"Sc 3d": {"electrons_per_atom": 2.0, "centre_eV": -1.76, "lower_mark_eV": -4.2, "upper_mark_eV": -0.3}, "W 5d": {"electrons_per_atom": 4.8, "centre_eV": -2.75, "lower_mark_eV": -4.6, "upper_mark_eV": -1.0}, "Mo 4d": {"electrons_per_atom": 5.3, "centre_eV": -2.55, "lower_mark_eV": -4.6, "upper_mark_eV": -0.7}}, "states_at_the_fermi_level_per_eV_per_atom": 0.53, "mean_states_per_eV_per_atom_in_ranges_from_the_fermi_level": {"−1.5 to 0 eV": 0.91, "−0.3 to 0 eV": 0.62, "0 to 0.3 eV": 0.46, "0 to 1.5 eV": 0.57}, "shares_at_the_fermi_level_percent": {"Mo 4d": 54, "W 5d": 23, "Sc 3d": 6, "the rest": 17}, "states_at_the_fermi_level_per_eV_per_atom_of_its_element": {"Sc 3d": 0.37, "W 5d": 0.3, "Mo 4d": 0.57}}, "structure": {"cell": {"a": 4.491, "b": 6.347, "c": 13.446}, "sites": [["Sc", "2a", 0, 0, 0], ["W", "2d", 0.5, 0, 0.5], ["W", "4i", 0, 0, 0.3338], ["W", "4j", 0.5, 0, 0.167], ["Mo", "4h", 0, 0.2446, 0.5], ["Mo", "8l", 0, 0.253, 0.1695]], "relaxed_in": "r²SCAN", "starting_structure": "a calculated one from the Alexandria database"}, "ground_state": {"method": "r²SCAN", "program": "our DFT code", "energy_above_hull_meV_per_atom": 17, "magnetic_order": "none"}, "notes_on_the_results": {"notes": ["Within 1.5 eV of the Fermi level the density of states, per eV and atom and averaged over about 0.1 eV, is highest (1.54) at the lower end of that range. Within 1.5 eV of the Fermi level it is lowest (0.36) at +0.70 eV."]}, "run_times": {"this_property": ["Our DFT code, r²SCAN single point with density of states (12 atoms, 8×8×8 k-mesh, 16×16×16 k-mesh for the density of states): 56 s on 16 vCPUs (AMD EPYC)."]}}